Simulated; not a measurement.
{"formula": "NdGdH2Cl4", "space_group": "P-6m2", "property": "relaxed structure and formation energy", "method": {"name": "r²SCAN+rVV10", "program": "our DFT code", "known_error": "On layered crystals in our tests, it missed measured formation enthalpies by 0.08 eV per atom and volumes by 1.9% on average. Its competing phases and elements may have used any of our builds. Put on one zero, their energies agreed within 0.13 meV per atom in nine of ten, but about one magnetic run in fifty ended in another state."}, "notes": ["A learned potential took the relaxation's first steps, and DFT finished it. No distortion of lower symmetry was looked for, except any that an order of spins or orbitals brings, so the crystal may be unstable against one.", "The hull is built from a list of measured and predicted phases of these elements, in the same method. Most of those were relaxed by a learned potential and then loosely by DFT, which in a few left the potential's cell as it was.", "The formation energy leaves out zero-point energy, which matters with so much hydrogen.", "A label such as H1 counts that element's sites, in the structure's order.", "Our list of phases has no other structure of this formula, so none was compared.", "Nd is calculated as trivalent, with its 4f electrons held in the core, so their moment and levels are left out. Its PAW file is pslibrary's, regenerated with an added f projector that was set by agreement with VASP.", "Holding 4f in the core leaves false steps in formation energy from one lanthanide to the next. The energy above the hull mostly cancels these steps. A frozen 4f shell overstates the lanthanides' contraction. In our r²SCAN tests against measured cells, insulators' volumes were typically 2% too large with Pr or Nd and 1 to 2% too small with Dy to Tm, against 0.5% too large with Y, La or Lu.", "Its gap is called direct or indirect in the zone of the magnetic cell, which is 4 times as large as the crystal's primitive cell and folds its bands.", "The gap in r²SCAN+rVV10 is usually too narrow, but the 4f levels that are left out, above all Pr's and Tb's, can really lie inside a wide gap, and make the real one narrower still.", "r²SCAN+rVV10 can choose the wrong magnetic order, or give one to a crystal that really has none."], "structure": {"cell": {"a": 3.846, "c": 12.928}, "sites": [["Nd", "1a", 0, 0, 0], ["Gd", "1b", 0, 0, 0.5], ["H", "1c", "1/3", "2/3", 0], ["H", "1f", "2/3", "1/3", 0.5], ["Cl", "2h", "1/3", "2/3", 0.3656], ["Cl", "2i", "2/3", "1/3", 0.1395]], "relaxed_in": "r²SCAN+rVV10", "before_relaxation": {"source": "a calculated one from the Open Quantum Materials Database", "space_group": "P-6m2", "cell": {"a": 3.855, "c": 13.315}, "sites": [["Nd", "1a", 0, 0, 0], ["Gd", "1b", 0, 0, 0.5], ["H", "1c", "1/3", "2/3", 0], ["H", "1f", "2/3", "1/3", 0.5], ["Cl", "2h", "1/3", "2/3", 0.3699], ["Cl", "2i", "2/3", "1/3", 0.1353]]}}, "values": {"formation_energy_eV_per_atom": -2.09, "energy_above_hull_meV_per_atom": 4, "band_gap_eV": 3.71, "gap_is_direct": false, "least_direct_gap_eV": 3.74, "density_g_per_cm3": 4.46, "volume_Å3_per_atom": 20.71, "magnetic_order_without_the_4f_moments_of_Nd": "antiferromagnetic", "kind_of_order_is_decided_in_this_method": true, "net_moment_without_the_4f_moments_of_Nd_μB_per_formula_unit": 0.0, "dimensions_of_bonding": 2, "is_polar": false, "nearest_neighbours_Å": {"Gd–H": 2.22, "Nd–H": 2.22, "Gd–Cl": 2.82, "Nd–Cl": 2.86}, "neighbours": {"Nd": "3 H at 2.22 Å and 6 Cl at 2.86 Å", "Gd": "3 H at 2.22 Å and 6 Cl at 2.82 Å", "H1": "3 Nd at 2.22 Å", "H2": "3 Gd at 2.22 Å", "Cl1": "3 Gd at 2.82 Å", "Cl2": "3 Nd at 2.86 Å"}, "shortest_distances_of_other_pairs_Å": {"Nd–Nd": 3.85, "Gd–Gd": 3.85}, "lowest_mixture_of_other_formulas": [{"formula": "GdHCl2", "space_group": "P6_3/mmc", "share_of_atoms": 0.5, "formation_energy_eV_per_atom": -2.084, "structure_is_from": "OQMD"}, {"formula": "NdHCl2", "space_group": "P6_3/mmc", "share_of_atoms": 0.5, "formation_energy_eV_per_atom": -2.104, "structure_is_from": "OQMD"}], "energy_above_that_mixture_meV_per_atom": 4}, "notes_on_the_results": {"notes": ["Through its 3 H and 6 Cl, Nd shares faces with 6 Nd. Through its 3 H and 6 Cl, Gd shares faces with 6 Gd.", "The strongest bonds, judged by their lengths, form layers, and the shortest contact between those is Cl–Cl at 3.67 Å.", "The formation energy is relative to double hcp Nd, ferromagnetic hcp Gd, H₂ molecules and Cl₂ molecules."]}, "run_times": {"relaxation_and_ground_state": ["The learned potential PET-OMat, first guess at the structure, which DFT may not use (8 atoms): 6 s on 4 vCPUs (AMD EPYC).", "Our DFT code, r²SCAN+rVV10 single point, 7 runs (spin-polarised): from 5 s (8 atoms, 50 k-points, light settings) to 13 s (16 atoms, 36 k-points, light settings) on 4 vCPUs (AMD EPYC), summing to 60 s.", "Our DFT code, r²SCAN+rVV10 single point (32 atoms, 24 k-points, spin-polarised, light settings): 24 s on 16 vCPUs (Intel Xeon).", "Our DFT code, r²SCAN+rVV10 relaxation, 2 runs (8 atoms, 72 k-points, spin-polarised): 9 s (2 steps) and 20 s (8 steps) on 4 vCPUs (AMD EPYC).", "Our DFT code, r²SCAN+rVV10 relaxation, 4 runs (spin-polarised, 2 steps): from 9 s (8 atoms, 300 k-points) to 1.7 min (32 atoms, 144 k-points) on 16 vCPUs (Intel Xeon), summing to 2.6 min.", "Our DFT code, r²SCAN+rVV10 single point with band energies, 2 runs (32 atoms, 144 k-points, spin-polarised): 58 s (bands at 39 k-points) and 2.6 min (bands at 16 k-points) on 16 vCPUs.", "Together these used 1.9 vCPU-hours."]}}